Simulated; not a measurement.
{"formula": "KCaMoF6", "space_group": "P-31c", "property": "band gap", "method": {"name": "HSE06, without phonons or spin–orbit coupling", "program": "dft", "known_error": "In our one test on a magnet of a 4d or 5d metal HSE06's gap was about 2 eV wider than the measured one, and in 44 magnetic insulators of 3d metals it missed by 0.7 eV on average."}, "notes": ["Excitations within a partly filled d shell can absorb light far below this gap.", "An atomic sphere holds only a third to three quarters of a 4d or 5d ion's spin.", "The remaining notes are on the crystal's structure and ground state.", "The gap in r²SCAN+U may be too narrow, but a U on Mo or W can also open a gap in a crystal that is really a metal.", "r²SCAN+U can choose the wrong magnetic order, or give one to a crystal that really has none."], "caution": "The crystal's structure or ground state is in some doubt; see the notes after the results.", "structure": {"cell": {"a": 5.871, "c": 10.627}, "sites": [["K", "2b", 0, 0, 0], ["Ca", "2c", "1/3", "2/3", 0.25], ["Mo", "2d", "2/3", "1/3", 0.25], ["F", "12i", 0.0243, 0.377, 0.6471]], "relaxed_in": "r²SCAN+U (U = 2.7 eV on Mo)", "starting_structure": "a calculated one from the Alexandria database"}, "values": {"band_gap_eV": 4.57, "gap_type": "direct", "valence_top_at": "Γ", "conduction_bottom_at": "Γ", "least_direct_gap_eV": 4.57, "sizes_of_the_largest_moments_within_atomic_spheres_μB": {"Mo": 1.76}}, "ground_state": {"method": "r²SCAN+U", "program": "dft", "energy_above_hull_meV_per_atom": 43, "band_gap_eV": 4.51, "magnetic_order": "ferromagnetic", "kind_of_order_is_decided_in_this_method": false}, "notes_on_the_results": {"notes": ["Both edges belong to the majority spin.", "The remaining notes are on the crystal's structure and ground state.", "The magnetic order is undecided, since the lowest states are too close to rank with confidence.", "The gap depends on the order: in r²SCAN+U and on the same k-points, another state, with opposed spins and no net moment, has a gap that is 0.12 eV wider."]}, "run_times": {"this_property": ["HSE06 single point, 2 runs (18 atoms, 32 k-points, spin-polarised): 20 s each on 16 vCPUs (Intel Xeon).", "PBEsol+U single point (18 atoms, 12 k-points, spin-polarised): 14 s on 4 vCPUs (Intel Xeon).", "Together these used 12 vCPU-minutes."]}}